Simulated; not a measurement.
{"series": "A molecule breaks one of a surface atom's bonds (the etchant: HCl; the proton's relay: none; the surface: β-Si₃N₄(10-10) with 4.5 NH₂ and 4.5 NH per nm²; the site: 1; the bond: to *N (a back bond); the atom's bonds to the solid: 3)", "what_changes": "the atom's end groups", "about": "These values are gathered from the members' own records, and the series may have further members that aren't given here. A pair of members is compared in the methods that have both. The methods disagree on it if two put it in opposite orders, each by more than any stated margin, and it's otherwise too close to tell if one is within that margin. Signs are counted likewise. A percentage is null where the mean size is within the margin. Agreement between methods doesn't show that they're right.", "quantities": [{"quantity": "the barrier from the lowest earlier minimum on the surface to the saddle, in eV", "methods_and_checks": ["Plane-wave PAW DFT on slabs in VASP 6.6.1, with no zero-point terms. A learned potential proposed the structures, r²SCAN+rVV10 converged them, and any other method is a single point on those. Where 17 saddles from the same search were set against experiments, mostly for small molecules on silicon and metals, r²SCAN+rVV10's energy from the gas was off by 0.38 eV on average (70% of their mean size), and too low in 16. Against seven measured activation energies of eliminations from silanes, halodisilanes and germanes in the gas, r²SCAN+rVV10 with zero-point terms was off by 0.18 eV on average (8%), and missed our mark on the changes between like reactions (0.28 eV off, or about 100% of their mean size). On those molecules ωB97M-V (7%) and CCSD(T) (5%) met our marks. The highest step of one atom's removal didn't predict the measured activation energies of eight whole etches of Si and SiO₂, and missed our mark. Three of those, all by halogens or their atoms, had a stage for which no path to a stable product was found, and the other five were off by 0.8 eV on average (about 80%). These checks, and any counts of repeated searches, are from calculations in our DFT code, another code. The quickest 26 of 28 steps that were searched afresh in both codes had the same sort of outcome, though in one a search found only a part of the path. Their r²SCAN+rVV10 barriers and other energies differed by a mean 0.018 eV (under 2%), and by at most 0.05 eV but for two reaction energies (0.13 and 0.28 eV), whose searches probably found different products. The other 2 weren't compared. RPBE has no dispersion term, so can put a state that dispersion binds, as it does a large adsorbed molecule, far too high. The methods' agreement is therefore also counted without it. A value “on a cluster” is a hybrid's on the slab, corrected to the named method on a cluster that is cut from it, and so isn't independent of that hybrid's."], "members": [{"member": "(NH₂)", "note": "Its own record lists a doubt. Its path starts with one bond already parted, for which no saddle was located. In its adsorbed complex a proton is shared or has passed to a base.", "r²SCAN+rVV10": 2.25, "CCSD(T) on a cluster": 2.33, "HSE06-D3(BJ)": 2.32, "rev-vdW-DF2": 2.15, "RPBE": 2.21, "ωB97M-V on a cluster": 2.29}, {"member": "F", "note": "Its own record lists a doubt. In its adsorbed complex a proton is shared or has passed to a base.", "r²SCAN+rVV10": 2.18, "CCSD(T) on a cluster": 2.29, "HSE06-D3(BJ)": 2.24, "rev-vdW-DF2": 2.07, "RPBE": 2.1, "ωB97M-V on a cluster": 2.23}], "agreement": {"margin": 0.03, "all methods but CCSD(T) on a cluster and RPBE and ωB97M-V on a cluster": {"on_each_member's_sign": {"agree": 2, "disagree": 0}, "on_each_pair's_order": {"agree": 1, "disagree": 0}}, "all methods": {"on_each_member's_sign": {"agree": 2, "disagree": 0}, "on_each_pair's_order": {"agree": 1, "disagree": 0}}, "HSE06-D3(BJ) against r²SCAN+rVV10": {"on_each_member's_sign": {"agree": 2, "disagree": 0}, "on_each_pair's_order": {"agree": 1, "disagree": 0}, "mean_difference": 0.065, "mean_absolute_difference_as_percent_of_the_mean_size": 2.9, "mean_absolute_difference_in_changes_between_members_as_percent_of_their_mean_size": 14.3}, "rev-vdW-DF2 against r²SCAN+rVV10": {"on_each_member's_sign": {"agree": 2, "disagree": 0}, "on_each_pair's_order": {"agree": 1, "disagree": 0}, "mean_difference": -0.105, "mean_absolute_difference_as_percent_of_the_mean_size": 4.7, "mean_absolute_difference_in_changes_between_members_as_percent_of_their_mean_size": 14.3}, "CCSD(T) on a cluster against r²SCAN+rVV10": {"on_each_member's_sign": {"agree": 2, "disagree": 0}, "on_each_pair's_order": {"agree": 1, "disagree": 0}, "mean_difference": 0.095, "mean_absolute_difference_as_percent_of_the_mean_size": 4.3, "mean_absolute_difference_in_changes_between_members_as_percent_of_their_mean_size": 42.9}, "RPBE against r²SCAN+rVV10": {"on_each_member's_sign": {"agree": 2, "disagree": 0}, "on_each_pair's_order": {"agree": 1, "disagree": 0}, "mean_difference": -0.06, "mean_absolute_difference_as_percent_of_the_mean_size": 2.7, "mean_absolute_difference_in_changes_between_members_as_percent_of_their_mean_size": 57.1}, "ωB97M-V on a cluster against r²SCAN+rVV10": {"on_each_member's_sign": {"agree": 2, "disagree": 0}, "on_each_pair's_order": {"agree": 1, "disagree": 0}, "mean_difference": 0.045, "mean_absolute_difference_as_percent_of_the_mean_size": 2.0, "mean_absolute_difference_in_changes_between_members_as_percent_of_their_mean_size": 14.3}}}, {"quantity": "the largest rise on the whole way from the reactants to the products, any desorption included, in eV", "methods_and_checks": ["Plane-wave PAW DFT on slabs in VASP 6.6.1, with no zero-point terms. A learned potential proposed the structures, r²SCAN+rVV10 converged them, and any other method is a single point on those. Where 17 saddles from the same search were set against experiments, mostly for small molecules on silicon and metals, r²SCAN+rVV10's energy from the gas was off by 0.38 eV on average (70% of their mean size), and too low in 16. Against seven measured activation energies of eliminations from silanes, halodisilanes and germanes in the gas, r²SCAN+rVV10 with zero-point terms was off by 0.18 eV on average (8%), and missed our mark on the changes between like reactions (0.28 eV off, or about 100% of their mean size). On those molecules ωB97M-V (7%) and CCSD(T) (5%) met our marks. The highest step of one atom's removal didn't predict the measured activation energies of eight whole etches of Si and SiO₂, and missed our mark. Three of those, all by halogens or their atoms, had a stage for which no path to a stable product was found, and the other five were off by 0.8 eV on average (about 80%). These checks, and any counts of repeated searches, are from calculations in our DFT code, another code. The quickest 26 of 28 steps that were searched afresh in both codes had the same sort of outcome, though in one a search found only a part of the path. Their r²SCAN+rVV10 barriers and other energies differed by a mean 0.018 eV (under 2%), and by at most 0.05 eV but for two reaction energies (0.13 and 0.28 eV), whose searches probably found different products. The other 2 weren't compared. RPBE has no dispersion term, so can put a state that dispersion binds, as it does a large adsorbed molecule, far too high. The methods' agreement is therefore also counted without it. A value “on a cluster” is a hybrid's on the slab, corrected to the named method on a cluster that is cut from it, and so isn't independent of that hybrid's."], "members": [{"member": "(NH₂)", "note": "Its own record lists a doubt. Its path starts with one bond already parted, for which no saddle was located. In its adsorbed complex a proton is shared or has passed to a base.", "r²SCAN+rVV10": 2.25, "CCSD(T) on a cluster": 2.33, "HSE06-D3(BJ)": 2.32, "rev-vdW-DF2": 2.15, "RPBE": 2.21, "ωB97M-V on a cluster": 2.29}, {"member": "F", "note": "Its own record lists a doubt. In its adsorbed complex a proton is shared or has passed to a base.", "r²SCAN+rVV10": 2.18, "CCSD(T) on a cluster": 2.29, "HSE06-D3(BJ)": 2.24, "rev-vdW-DF2": 2.07, "RPBE": 2.1, "ωB97M-V on a cluster": 2.23}], "agreement": {"margin": 0.03, "all methods but CCSD(T) on a cluster and RPBE and ωB97M-V on a cluster": {"on_each_member's_sign": {"agree": 2, "disagree": 0}, "on_each_pair's_order": {"agree": 1, "disagree": 0}}, "all methods": {"on_each_member's_sign": {"agree": 2, "disagree": 0}, "on_each_pair's_order": {"agree": 1, "disagree": 0}}, "HSE06-D3(BJ) against r²SCAN+rVV10": {"on_each_member's_sign": {"agree": 2, "disagree": 0}, "on_each_pair's_order": {"agree": 1, "disagree": 0}, "mean_difference": 0.065, "mean_absolute_difference_as_percent_of_the_mean_size": 2.9, "mean_absolute_difference_in_changes_between_members_as_percent_of_their_mean_size": 14.3}, "rev-vdW-DF2 against r²SCAN+rVV10": {"on_each_member's_sign": {"agree": 2, "disagree": 0}, "on_each_pair's_order": {"agree": 1, "disagree": 0}, "mean_difference": -0.105, "mean_absolute_difference_as_percent_of_the_mean_size": 4.7, "mean_absolute_difference_in_changes_between_members_as_percent_of_their_mean_size": 14.3}, "CCSD(T) on a cluster against r²SCAN+rVV10": {"on_each_member's_sign": {"agree": 2, "disagree": 0}, "on_each_pair's_order": {"agree": 1, "disagree": 0}, "mean_difference": 0.095, "mean_absolute_difference_as_percent_of_the_mean_size": 4.3, "mean_absolute_difference_in_changes_between_members_as_percent_of_their_mean_size": 42.9}, "RPBE against r²SCAN+rVV10": {"on_each_member's_sign": {"agree": 2, "disagree": 0}, "on_each_pair's_order": {"agree": 1, "disagree": 0}, "mean_difference": -0.06, "mean_absolute_difference_as_percent_of_the_mean_size": 2.7, "mean_absolute_difference_in_changes_between_members_as_percent_of_their_mean_size": 57.1}, "ωB97M-V on a cluster against r²SCAN+rVV10": {"on_each_member's_sign": {"agree": 2, "disagree": 0}, "on_each_pair's_order": {"agree": 1, "disagree": 0}, "mean_difference": 0.045, "mean_absolute_difference_as_percent_of_the_mean_size": 2.0, "mean_absolute_difference_in_changes_between_members_as_percent_of_their_mean_size": 14.3}}}, {"quantity": "the saddle's energy from the gas, in eV", "methods_and_checks": ["Plane-wave PAW DFT on slabs in VASP 6.6.1, with no zero-point terms. A learned potential proposed the structures, r²SCAN+rVV10 converged them, and any other method is a single point on those. Where 17 saddles from the same search were set against experiments, mostly for small molecules on silicon and metals, r²SCAN+rVV10's energy from the gas was off by 0.38 eV on average (70% of their mean size), and too low in 16. Against seven measured activation energies of eliminations from silanes, halodisilanes and germanes in the gas, r²SCAN+rVV10 with zero-point terms was off by 0.18 eV on average (8%), and missed our mark on the changes between like reactions (0.28 eV off, or about 100% of their mean size). On those molecules ωB97M-V (7%) and CCSD(T) (5%) met our marks. The highest step of one atom's removal didn't predict the measured activation energies of eight whole etches of Si and SiO₂, and missed our mark. Three of those, all by halogens or their atoms, had a stage for which no path to a stable product was found, and the other five were off by 0.8 eV on average (about 80%). These checks, and any counts of repeated searches, are from calculations in our DFT code, another code. The quickest 26 of 28 steps that were searched afresh in both codes had the same sort of outcome, though in one a search found only a part of the path. Their r²SCAN+rVV10 barriers and other energies differed by a mean 0.018 eV (under 2%), and by at most 0.05 eV but for two reaction energies (0.13 and 0.28 eV), whose searches probably found different products. The other 2 weren't compared. RPBE has no dispersion term, so can put a state that dispersion binds, as it does a large adsorbed molecule, far too high. The methods' agreement is therefore also counted without it. A value “on a cluster” is a hybrid's on the slab, corrected to the named method on a cluster that is cut from it, and so isn't independent of that hybrid's."], "members": [{"member": "(NH₂)", "note": "Its own record lists a doubt. Its path starts with one bond already parted, for which no saddle was located. In its adsorbed complex a proton is shared or has passed to a base.", "r²SCAN+rVV10": 0.73, "CCSD(T) on a cluster": 0.95, "HSE06-D3(BJ)": 0.75, "rev-vdW-DF2": 0.68, "RPBE": 1.23, "ωB97M-V on a cluster": 0.83}, {"member": "F", "note": "Its own record lists a doubt. In its adsorbed complex a proton is shared or has passed to a base.", "r²SCAN+rVV10": 0.84, "CCSD(T) on a cluster": 1.07, "HSE06-D3(BJ)": 0.85, "rev-vdW-DF2": 0.78, "RPBE": 1.29, "ωB97M-V on a cluster": 0.94}], "agreement": {"margin": 0.03, "all methods but CCSD(T) on a cluster and RPBE and ωB97M-V on a cluster": {"on_each_member's_sign": {"agree": 2, "disagree": 0}, "on_each_pair's_order": {"agree": 1, "disagree": 0}}, "all methods": {"on_each_member's_sign": {"agree": 2, "disagree": 0}, "on_each_pair's_order": {"agree": 1, "disagree": 0}}, "HSE06-D3(BJ) against r²SCAN+rVV10": {"on_each_member's_sign": {"agree": 2, "disagree": 0}, "on_each_pair's_order": {"agree": 1, "disagree": 0}, "mean_difference": 0.015, "mean_absolute_difference_as_percent_of_the_mean_size": 1.9, "mean_absolute_difference_in_changes_between_members_as_percent_of_their_mean_size": 9.1}, "rev-vdW-DF2 against r²SCAN+rVV10": {"on_each_member's_sign": {"agree": 2, "disagree": 0}, "on_each_pair's_order": {"agree": 1, "disagree": 0}, "mean_difference": -0.055, "mean_absolute_difference_as_percent_of_the_mean_size": 7.0, "mean_absolute_difference_in_changes_between_members_as_percent_of_their_mean_size": 9.1}, "CCSD(T) on a cluster against r²SCAN+rVV10": {"on_each_member's_sign": {"agree": 2, "disagree": 0}, "on_each_pair's_order": {"agree": 1, "disagree": 0}, "mean_difference": 0.225, "mean_absolute_difference_as_percent_of_the_mean_size": 28.7, "mean_absolute_difference_in_changes_between_members_as_percent_of_their_mean_size": 9.1}, "RPBE against r²SCAN+rVV10": {"on_each_member's_sign": {"agree": 2, "disagree": 0}, "on_each_pair's_order": {"agree": 1, "disagree": 0}, "mean_difference": 0.475, "mean_absolute_difference_as_percent_of_the_mean_size": 60.5, "mean_absolute_difference_in_changes_between_members_as_percent_of_their_mean_size": 45.5}, "ωB97M-V on a cluster against r²SCAN+rVV10": {"on_each_member's_sign": {"agree": 2, "disagree": 0}, "on_each_pair's_order": {"agree": 1, "disagree": 0}, "mean_difference": 0.1, "mean_absolute_difference_as_percent_of_the_mean_size": 12.7, "mean_absolute_difference_in_changes_between_members_as_percent_of_their_mean_size": 0.0}}}, {"quantity": "the adsorption energy, in eV", "methods_and_checks": ["Plane-wave PAW DFT on slabs in VASP 6.6.1, with no zero-point terms. A learned potential proposed the structures, r²SCAN+rVV10 converged them, and any other method is a single point on those. Where 17 saddles from the same search were set against experiments, mostly for small molecules on silicon and metals, r²SCAN+rVV10's energy from the gas was off by 0.38 eV on average (70% of their mean size), and too low in 16. Against seven measured activation energies of eliminations from silanes, halodisilanes and germanes in the gas, r²SCAN+rVV10 with zero-point terms was off by 0.18 eV on average (8%), and missed our mark on the changes between like reactions (0.28 eV off, or about 100% of their mean size). On those molecules ωB97M-V (7%) and CCSD(T) (5%) met our marks. The highest step of one atom's removal didn't predict the measured activation energies of eight whole etches of Si and SiO₂, and missed our mark. Three of those, all by halogens or their atoms, had a stage for which no path to a stable product was found, and the other five were off by 0.8 eV on average (about 80%). These checks, and any counts of repeated searches, are from calculations in our DFT code, another code. The quickest 26 of 28 steps that were searched afresh in both codes had the same sort of outcome, though in one a search found only a part of the path. Their r²SCAN+rVV10 barriers and other energies differed by a mean 0.018 eV (under 2%), and by at most 0.05 eV but for two reaction energies (0.13 and 0.28 eV), whose searches probably found different products. The other 2 weren't compared. RPBE has no dispersion term, so can put a state that dispersion binds, as it does a large adsorbed molecule, far too high. The methods' agreement is therefore also counted without it. A value “on a cluster” is a hybrid's on the slab, corrected to the named method on a cluster that is cut from it, and so isn't independent of that hybrid's."], "members": [{"member": "(NH₂)", "note": "Its own record lists a doubt. Its path starts with one bond already parted, for which no saddle was located. In its adsorbed complex a proton is shared or has passed to a base.", "r²SCAN+rVV10": -1.52, "CCSD(T) on a cluster": -1.38, "HSE06-D3(BJ)": -1.57, "rev-vdW-DF2": -1.47, "RPBE": -0.97, "ωB97M-V on a cluster": -1.46}, {"member": "F", "note": "Its own record lists a doubt. In its adsorbed complex a proton is shared or has passed to a base.", "r²SCAN+rVV10": -1.33, "CCSD(T) on a cluster": -1.22, "HSE06-D3(BJ)": -1.38, "rev-vdW-DF2": -1.3, "RPBE": -0.81, "ωB97M-V on a cluster": -1.29}], "agreement": {"margin": 0.03, "all methods but CCSD(T) on a cluster and RPBE and ωB97M-V on a cluster": {"on_each_member's_sign": {"agree": 2, "disagree": 0}, "on_each_pair's_order": {"agree": 1, "disagree": 0}}, "all methods": {"on_each_member's_sign": {"agree": 2, "disagree": 0}, "on_each_pair's_order": {"agree": 1, "disagree": 0}}, "HSE06-D3(BJ) against r²SCAN+rVV10": {"on_each_member's_sign": {"agree": 2, "disagree": 0}, "on_each_pair's_order": {"agree": 1, "disagree": 0}, "mean_difference": -0.05, "mean_absolute_difference_as_percent_of_the_mean_size": 3.5, "mean_absolute_difference_in_changes_between_members_as_percent_of_their_mean_size": 0.0}, "rev-vdW-DF2 against r²SCAN+rVV10": {"on_each_member's_sign": {"agree": 2, "disagree": 0}, "on_each_pair's_order": {"agree": 1, "disagree": 0}, "mean_difference": 0.04, "mean_absolute_difference_as_percent_of_the_mean_size": 2.8, "mean_absolute_difference_in_changes_between_members_as_percent_of_their_mean_size": 10.5}, "CCSD(T) on a cluster against r²SCAN+rVV10": {"on_each_member's_sign": {"agree": 2, "disagree": 0}, "on_each_pair's_order": {"agree": 1, "disagree": 0}, "mean_difference": 0.125, "mean_absolute_difference_as_percent_of_the_mean_size": 8.8, "mean_absolute_difference_in_changes_between_members_as_percent_of_their_mean_size": 15.8}, "RPBE against r²SCAN+rVV10": {"on_each_member's_sign": {"agree": 2, "disagree": 0}, "on_each_pair's_order": {"agree": 1, "disagree": 0}, "mean_difference": 0.535, "mean_absolute_difference_as_percent_of_the_mean_size": 37.5, "mean_absolute_difference_in_changes_between_members_as_percent_of_their_mean_size": 15.8}, "ωB97M-V on a cluster against r²SCAN+rVV10": {"on_each_member's_sign": {"agree": 2, "disagree": 0}, "on_each_pair's_order": {"agree": 1, "disagree": 0}, "mean_difference": 0.05, "mean_absolute_difference_as_percent_of_the_mean_size": 3.5, "mean_absolute_difference_in_changes_between_members_as_percent_of_their_mean_size": 10.5}}}, {"quantity": "the reaction energy, in eV", "methods_and_checks": ["Plane-wave PAW DFT on slabs in VASP 6.6.1, with no zero-point terms. A learned potential proposed the structures, r²SCAN+rVV10 converged them, and any other method is a single point on those. Where 17 saddles from the same search were set against experiments, mostly for small molecules on silicon and metals, r²SCAN+rVV10's energy from the gas was off by 0.38 eV on average (70% of their mean size), and too low in 16. Against seven measured activation energies of eliminations from silanes, halodisilanes and germanes in the gas, r²SCAN+rVV10 with zero-point terms was off by 0.18 eV on average (8%), and missed our mark on the changes between like reactions (0.28 eV off, or about 100% of their mean size). On those molecules ωB97M-V (7%) and CCSD(T) (5%) met our marks. The highest step of one atom's removal didn't predict the measured activation energies of eight whole etches of Si and SiO₂, and missed our mark. Three of those, all by halogens or their atoms, had a stage for which no path to a stable product was found, and the other five were off by 0.8 eV on average (about 80%). These checks, and any counts of repeated searches, are from calculations in our DFT code, another code. The quickest 26 of 28 steps that were searched afresh in both codes had the same sort of outcome, though in one a search found only a part of the path. Their r²SCAN+rVV10 barriers and other energies differed by a mean 0.018 eV (under 2%), and by at most 0.05 eV but for two reaction energies (0.13 and 0.28 eV), whose searches probably found different products. The other 2 weren't compared. RPBE has no dispersion term, so can put a state that dispersion binds, as it does a large adsorbed molecule, far too high. The methods' agreement is therefore also counted without it. A value “on a cluster” is a hybrid's on the slab, corrected to the named method on a cluster that is cut from it, and so isn't independent of that hybrid's."], "members": [{"member": "(NH₂)", "note": "Its own record lists a doubt. In its adsorbed complex a proton is shared or has passed to a base. It's to the lowest product found. The path's own is +0.46 eV in r²SCAN+rVV10. ", "r²SCAN+rVV10": 0.07, "HSE06-D3(BJ)": 0.1, "rev-vdW-DF2": 0.04, "RPBE": 0.56}, {"member": "F", "note": "Its own record lists a doubt. In its adsorbed complex a proton is shared or has passed to a base. It's to the lowest product found. The path's own is +0.45 eV in r²SCAN+rVV10. ", "r²SCAN+rVV10": -0.11, "HSE06-D3(BJ)": -0.05, "rev-vdW-DF2": -0.13, "RPBE": 0.31}], "agreement": {"margin": 0.03, "all methods but RPBE": {"on_each_member's_sign": {"agree": 2, "disagree": 0}, "on_each_pair's_order": {"agree": 1, "disagree": 0}}, "all methods": {"on_each_member's_sign": {"agree": 1, "disagree": 1}, "on_each_pair's_order": {"agree": 1, "disagree": 0}}, "HSE06-D3(BJ) against r²SCAN+rVV10": {"on_each_member's_sign": {"agree": 2, "disagree": 0}, "on_each_pair's_order": {"agree": 1, "disagree": 0}, "mean_difference": 0.045, "mean_absolute_difference_as_percent_of_the_mean_size": 50.0, "mean_absolute_difference_in_changes_between_members_as_percent_of_their_mean_size": 16.7}, "rev-vdW-DF2 against r²SCAN+rVV10": {"on_each_member's_sign": {"agree": 2, "disagree": 0}, "on_each_pair's_order": {"agree": 1, "disagree": 0}, "mean_difference": -0.025, "mean_absolute_difference_as_percent_of_the_mean_size": 27.8, "mean_absolute_difference_in_changes_between_members_as_percent_of_their_mean_size": 5.6}, "RPBE against r²SCAN+rVV10": {"on_each_member's_sign": {"agree": 1, "disagree": 1}, "on_each_pair's_order": {"agree": 1, "disagree": 0}, "mean_difference": 0.455, "mean_absolute_difference_as_percent_of_the_mean_size": 505.6, "mean_absolute_difference_in_changes_between_members_as_percent_of_their_mean_size": 38.9}}}]}